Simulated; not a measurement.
{"title": "Co-reactant's ligand exchange, on β-Si₃N₄(0001) with 6.0 NH₂ and 6.0 NH per nm²: first Hf(NMe₂)₄ binds at N–H and loses NMe₂ as HNMe₂; and in this step NH₃ replaces the grafted group's NMe₂ with NH₂, releasing HNMe₂", "sort": "co-reactant's ligand exchange", "process": "Steps of this sort occur in a co-reactant's half-cycle of atomic layer deposition. These molecules and this surface are one of many combinations that were calculated for comparison, and need not be a working process.", "equation": "N–Hf(NMe₂)₃* + NH₃ → N–Hf(NH₂)(NMe₂)₂* + HNMe₂", "notation": "A star marks what is bound to the surface. The atoms before a grafted atom count the surface's hydrogens that its ligands have taken, and it may be bonded to more. NMe₂ is dimethylamido.", "surface": "β-Si₃N₄(0001) with 6.0 NH₂ and 6.0 NH per nm², carrying the product of N–H* + Hf(NMe₂)₄ → N–Hf(NMe₂)₃* + HNMe₂. Its Hf atom is bonded to one NH and one NH₂ of the face's own", "molecules": ["Hf(NMe₂)₄, tetrakis(dimethylamido)hafnium (TDMAH)", "NH₃, ammonia", "HNMe₂, dimethylamine"], "series": [{"series": "on several surfaces: first Hf(NMe₂)₄ binds at X–H and loses NMe₂ as HNMe₂; and in this step NH₃ replaces the grafted group's NMe₂ with NH₂, releasing HNMe₂", "what_changes": "the surface", "here": "β-Si₃N₄(0001) with 6.0 NH₂ and 6.0 NH per nm²"}, {"series": "on β-Si₃N₄(0001) with 6.0 NH₂ and 6.0 NH per nm²: first M(NMe₂)₄ binds at N–H and loses NMe₂ as HNMe₂; and in this step NH₃ replaces the grafted group's NMe₂ with NH₂, releasing HNMe₂", "what_changes": "the central atom M", "here": "Hf"}, {"series": "on β-Si₃N₄(0001) with 6.0 NH₂ and 6.0 NH per nm²: first HfL₄ binds at N–H and loses L as HL; and in this step NH₃ replaces the grafted group's L with NH₂, releasing HL", "what_changes": "the ligand L", "here": "NMe₂"}, {"series": "on β-Si₃N₄(0001) with 6.0 NH₂ and 6.0 NH per nm²: first a precursor of Hf binds at N–H and loses NMe₂ as HNMe₂; and in this step NH₃ replaces the grafted group's NMe₂ with NH₂, releasing HNMe₂", "what_changes": "the rest of the precursor", "here": "Hf(NMe₂)₄"}, {"series": "on β-Si₃N₄(0001) with 6.0 NH₂ and 6.0 NH per nm²: first Hf(NMe₂)₄ binds at N–H and loses NMe₂ as HNMe₂; and in this step HY replaces the grafted group's NMe₂ with Y, releasing HNMe₂", "what_changes": "the molecule HY", "here": "NH₃"}, {"series": "on β-Si₃N₄(0001) with 6.0 NH₂ and 6.0 NH per nm²: first Hf(NMe₂)₄ binds at N–H and loses NMe₂ as HNMe₂; and in this step NH₃ replaces the grafted group's NMe₂ with NH₂, releasing HNMe₂, with or without a helper, whose own adsorption counts in energies from the gas", "what_changes": "the helping molecule", "here": "none"}, {"series": "on β-Si₃N₄(0001) with 6.0 NH₂ and 6.0 NH per nm²: NH₃ replaces one NMe₂ of grafted Hf(NMe₂)₄ after another", "what_changes": "the number of ligands already replaced", "here": 0}], "method": {"slab": "The slab was cut from the bulk crystal, with five atomic planes. Its lowest layers are held at the bulk's places, and their cut bonds are capped with H. Its top was annealed with the learned potential PET-MAD-S 1.6, and r²SCAN+rVV10 then chose among several forms. The cell has r²SCAN+rVV10's own lattice constants. The crystal's own narrow channels run straight through the slab, to its held back. For this record DFT relaxed all but the 60 held atoms of the slab's 186 (HfSi₄₅C₆H₆₂N₇₂), in a periodic cell of 13.16 by 13.16 Å at 120° (1.50 nm²) that is 27.5 Å high.", "dft": "Plane-wave PAW DFT in our DFT code, with a cutoff of 510 eV (around which the plane waves fade out), the Γ point alone, Gaussian smearing of 0.01 eV and a dipole correction. Each gas is one molecule in a box, at the same cutoff. Structures were converged on r²SCAN+rVV10's own forces, to 0.03 eV/Å unless a doubt says otherwise, by our optimiser, in which a learned potential only chooses the next point. Each energy is then a single point with a search for lower electronic states, magnetic ones included. The values in HSE06-D3(BJ), rev-vdW-DF2, RPBE and ωB97M-V are such single points on r²SCAN+rVV10's structures, and not those methods' own minima or saddles. RPBE has no dispersion term, so can put a state that dispersion binds, as it does a large adsorbed molecule, far too high.", "search": "Paths were searched with the potential PET-MAD (PET-MAD-S 1.6, learned from r²SCAN without spin), with D3(BJ) added. From 10 choices of reacting atoms it relaxed 224 poses with the bonds half made, tried to climb from 32 of them to saddles, and drove the bonds from 20 other starts, and found 43 paths, repeats included. The choices were of these sorts: at the grafted Hf, with the molecule's hydrogen going straight to the NMe₂; at the grafted Hf, with the molecule's proton passed on by an NH₂ bonded to one Si; at the grafted Hf, with the molecule's proton passed on by an NH bonded to two Si; at the grafted Hf, with the molecule's proton passed on by an NH₂ bonded to one Hf and one Si; at the grafted Hf, with the molecule's proton passed on by an NH bonded to one Hf and one Si. A second learned potential made 158 further searches for saddles and relaxed 200 poses of the adsorbed gas. The path that is given began as the second potential's proposal. 8 of the lowest paths were then tried in DFT. The record gives one that runs downhill from the gas if there is one, and otherwise the lowest, preferring those without side reactions. Each saddle has a negative curvature in DFT, and was followed down on both sides. A lower path, or another reaction altogether, may exist. Any barrier between the gas and the path's start wasn't searched for in DFT.", "zero_point_terms": "They are harmonic, from the vibrations of 12 atoms at and around the reacting bonds, with all the others held. Each is for r²SCAN+rVV10's own states, and needn't suit a method whose value is between others. None is given for a value whose free molecule isn't wholly among those atoms.", "warnings": "The optimiser's points go through the program's interface for dynamics, which can warn of a trajectory's energy whenever the search jumps to an unrelated structure. A real change of electronic state at a given structure shows against its single point, and is then listed as a doubt."}, "known_errors": ["This sort of step missed our check against measurements. Against 4 measured apparent activation energies, of silanes with silica's OH and of water with Al–CH₃, with zero-point terms added, r²SCAN+rVV10 was off by 0.27 eV on average (31% of their mean size), and too low in 2. On the same structures the error was 0.26 eV (30%) in HSE06-D3(BJ), 0.28 eV (33%) in rev-vdW-DF2, 0.48 eV (56%) in RPBE. Of 5 differences over 0.3 eV between those cases, r²SCAN+rVV10 had the right sign in 3, and was off by 0.45 eV (55%) on average. One reference was measured in supercritical CO₂, and one is our slope through two measured rates. No barrier of a metal precursor, or on a nitride, was checked. As a rough test of energies, one molecule's ligand exchanges in r²SCAN+rVV10 released this share of a whole cycle's measured heat, which includes the film's condensation: 72% for Al₂O₃.", "In 97 random steps of this kind, searched with one potential, a second search with twice the tries found a path more than 0.1 eV lower, or one with no barrier, in 16, where barriers averaged 0.9 eV. Three slower ones hadn't ended, and neither search can find a mechanism that wasn't among its routes.", "On our structures, mostly of non-metals, VASP's single points repeated 133 of r²SCAN+rVV10's barriers to 0.008 eV on average (1% of their mean size), and 159 reaction energies to 0.012 eV (1%). A finer k-mesh moved such values by under 0.01 eV on average (under 1%), and by 0.17 eV at most.", "Energies are electronic ones, extrapolated to no smearing, with no zero-point, thermal or entropy terms and no spin–orbit coupling. They hold for this slab and coverage, and the slab's size wasn't varied for this case."], "reacting_bonds": {"site_and_mechanism": "at the grafted Hf, with the molecule's hydrogen going straight to the NMe₂", "bonds_to_form": ["H188–N170", "Hf159–N187"], "bonds_to_break": ["N187–H188"], "bonds_free_to_break_or_stay": ["Hf159–N170"]}, "outcome": "One saddle was found on the path.", "values": [{"quantity": "barrier", "definition": "The energy of the saddle less that of the adsorbed complex. The path itself starts 0.21 eV above the latter, and no barrier between those two was calculated.", "eV": {"r²SCAN+rVV10": 0.93, "HSE06-D3(BJ)": 0.92, "rev-vdW-DF2": 0.88, "RPBE": 0.79, "ωB97M-V": 1.03}, "agreement": "The slab's 4 methods with dispersion span 0.15 eV, or 16% of r²SCAN+rVV10's value.", "zero_point_term_to_add_eV": {"r²SCAN+rVV10": -0.15}}, {"quantity": "saddle's energy from the gas", "definition": "The energy of the saddle less that of the reactants apart. It's negative where the saddle lies below the gas's level.", "eV": {"r²SCAN+rVV10": 0.19, "HSE06-D3(BJ)": 0.19, "rev-vdW-DF2": 0.22, "RPBE": 0.49, "ωB97M-V": 0.35}, "agreement": "The slab's 4 methods with dispersion agree on the sign, and span 0.16 eV, or 84% of r²SCAN+rVV10's value. RPBE, without dispersion, has the same sign as r²SCAN+rVV10.", "zero_point_term_to_add_eV": {"r²SCAN+rVV10": -0.03}}, {"quantity": "reverse barrier", "definition": "The energy of the saddle less that of the path's end.", "eV": {"r²SCAN+rVV10": 0.38, "HSE06-D3(BJ)": 0.37, "rev-vdW-DF2": 0.35, "RPBE": 0.35, "ωB97M-V": 0.51}, "agreement": "The slab's 4 methods with dispersion span 0.16 eV, or 42% of r²SCAN+rVV10's value.", "zero_point_term_to_add_eV": {"r²SCAN+rVV10": -0.14}}, {"quantity": "adsorption energy", "definition": "The energy of the adsorbed complex less that of the reactants apart. It's negative where the gas binds. The value includes a change of the surface's own, in which N133–Hf159 parted. Only places near the reacting sites were searched.", "eV": {"r²SCAN+rVV10": -0.74, "HSE06-D3(BJ)": -0.73, "rev-vdW-DF2": -0.66, "RPBE": -0.3, "ωB97M-V": -0.68}, "agreement": "The slab's 4 methods with dispersion agree on the sign, and span 0.08 eV, or 11% of r²SCAN+rVV10's value. RPBE, without dispersion, has the same sign as r²SCAN+rVV10.", "zero_point_term_to_add_eV": {"r²SCAN+rVV10": 0.12}}, {"quantity": "reaction energy", "definition": "The energy of the products apart less that of the reactants apart. It's negative where the step releases energy. The surface after was relaxed from this path's end, and may not be in its lowest form.", "eV": {"r²SCAN+rVV10": 0.14, "HSE06-D3(BJ)": 0.05, "rev-vdW-DF2": 0.07, "RPBE": -0.51, "ωB97M-V": 0.19}, "agreement": "The slab's 4 methods with dispersion agree on the sign, and span 0.14 eV, or 100% of r²SCAN+rVV10's value. RPBE, without dispersion, has the opposite sign to r²SCAN+rVV10."}, {"quantity": "reaction energy to the lowest product found", "definition": "The same equation's energy, to the lowest product of a separate search over sites and conformers, which a learned potential proposed and DFT relaxed. No path to that product was calculated. This case's series take this value. Its route or site, before it relaxed: at the grafted Hf, with the molecule's hydrogen going straight to the NMe₂. In it Hf159 is bonded to N170, N161, N187, N151 and N133; N187 is bonded to H189, H190 and Hf159. It's the lower of the two in r²SCAN+rVV10, but in RPBE the product of the plain reaction energy lies lower.", "eV": {"r²SCAN+rVV10": -0.05, "HSE06-D3(BJ)": -0.05, "rev-vdW-DF2": -0.04, "RPBE": -0.38, "ωB97M-V": -0.04}, "agreement": "The slab's 4 methods with dispersion agree on the sign, and span 0.01 eV. RPBE, without dispersion, has the same sign as r²SCAN+rVV10."}, {"quantity": "reaction energy before anything leaves", "definition": "The energy of the path's end less that of the reactants apart.", "eV": {"r²SCAN+rVV10": -0.19, "HSE06-D3(BJ)": -0.18, "rev-vdW-DF2": -0.13, "RPBE": 0.14, "ωB97M-V": -0.16}, "agreement": "The slab's 4 methods with dispersion agree on the sign, and span 0.06 eV, or 32% of r²SCAN+rVV10's value. RPBE, without dispersion, has the opposite sign to r²SCAN+rVV10.", "zero_point_term_to_add_eV": {"r²SCAN+rVV10": 0.1}}, {"quantity": "desorption energy of what leaves", "definition": "The energy of the products apart less that of the path's end. It includes the surface's relaxation afterwards, and no barrier to it was searched for.", "eV": {"r²SCAN+rVV10": 0.33, "HSE06-D3(BJ)": 0.24, "rev-vdW-DF2": 0.21, "RPBE": -0.65, "ωB97M-V": 0.35}, "agreement": "The slab's 4 methods with dispersion agree on the sign, and span 0.14 eV, or 42% of r²SCAN+rVV10's value. RPBE, without dispersion, has the opposite sign to r²SCAN+rVV10."}], "rate_constants": {"about": "log₁₀ of rates in s⁻¹ over one saddle at one site, by harmonic transition-state theory. Each takes its method's energies, and r²SCAN+rVV10's quantum vibrations of the atoms that the zero-point terms cover, with those under 50 cm⁻¹ raised to that. The spread is that of the methods with dispersion. It isn't the whole error, since tunnelling, other paths, anharmonic motion and the other atoms' entropy are left out. None is given where a barrier is too low for the theory, or from a molecule that the method binds by under 3kT. They haven't been checked against measurements, and aren't rates of growth or etching.", "tables": [{"of": "From the gas over the saddle. It's for a free site and an ideal gas at 1 Torr, and holds while adsorbed molecules mostly desorb again. None is given where they would mostly fill the site.", "rates": [{"celsius": 100, "log10_per_second": {"r²SCAN+rVV10": 0.1, "HSE06-D3(BJ)": 0.1, "rev-vdW-DF2": -0.3, "RPBE": -4.0, "ωB97M-V": -2.1}, "spread_in_decades": 2.2}, {"celsius": 200, "log10_per_second": {"r²SCAN+rVV10": 0.5, "HSE06-D3(BJ)": 0.5, "rev-vdW-DF2": 0.2, "RPBE": -2.7, "ωB97M-V": -1.2}, "spread_in_decades": 1.7}, {"celsius": 300, "log10_per_second": {"r²SCAN+rVV10": 0.8, "HSE06-D3(BJ)": 0.8, "rev-vdW-DF2": 0.6, "RPBE": -1.8, "ωB97M-V": -0.6}, "spread_in_decades": 1.4}, {"celsius": 400, "log10_per_second": {"r²SCAN+rVV10": 1.0, "HSE06-D3(BJ)": 1.1, "rev-vdW-DF2": 0.8, "RPBE": -1.2, "ωB97M-V": -0.2}, "spread_in_decades": 1.3}]}, {"of": "From the adsorbed complex over the saddle. The molecule can desorb instead, so this doesn't rank gases by how readily they react.", "rates": [{"celsius": 100, "log10_per_second": {"r²SCAN+rVV10": 2.1, "HSE06-D3(BJ)": 2.3, "rev-vdW-DF2": 2.8, "RPBE": 4.0, "ωB97M-V": 0.7}, "spread_in_decades": 2.1}, {"celsius": 200, "log10_per_second": {"r²SCAN+rVV10": 4.4, "HSE06-D3(BJ)": 4.5, "rev-vdW-DF2": 4.9, "RPBE": 5.8, "ωB97M-V": 3.3}, "spread_in_decades": 1.6}, {"celsius": 300, "log10_per_second": {"r²SCAN+rVV10": 5.9, "HSE06-D3(BJ)": 6.0, "rev-vdW-DF2": 6.3, "RPBE": 7.1, "ωB97M-V": 5.0}, "spread_in_decades": 1.3}, {"celsius": 400, "log10_per_second": {"r²SCAN+rVV10": 6.9, "HSE06-D3(BJ)": 7.0, "rev-vdW-DF2": 7.3, "RPBE": 8.0, "ωB97M-V": 6.2}, "spread_in_decades": 1.1}]}, {"of": "Backwards from the path's end over the saddle. The molecule can desorb instead, so this doesn't rank gases by how readily they react.", "rates": [{"celsius": 100, "log10_per_second": {"r²SCAN+rVV10": 9.6, "HSE06-D3(BJ)": 9.7, "rev-vdW-DF2": 10.0, "RPBE": null, "ωB97M-V": 7.8}, "spread_in_decades": 2.2}, {"celsius": 200, "log10_per_second": {"r²SCAN+rVV10": 10.3, "HSE06-D3(BJ)": 10.4, "rev-vdW-DF2": 10.6, "RPBE": null, "ωB97M-V": 8.9}, "spread_in_decades": 1.7}, {"celsius": 300, "log10_per_second": {"r²SCAN+rVV10": 10.8, "HSE06-D3(BJ)": 10.9, "rev-vdW-DF2": 11.1, "RPBE": null, "ωB97M-V": 9.6}, "spread_in_decades": 1.5}, {"celsius": 400, "log10_per_second": {"r²SCAN+rVV10": 11.2, "HSE06-D3(BJ)": 11.2, "rev-vdW-DF2": 11.4, "RPBE": null, "ωB97M-V": 10.2}, "spread_in_decades": 1.2}]}]}, "states": {"about": "All of these are r²SCAN+rVV10's, unless a key names another method. An atom's number is its place in the cell, and a bonded neighbour is any atom within about 1.3 times the sum of the covalent radii, which at a saddle can be a mere contact. Energies count from the surface before the step, with any arriving gas far away. An imaginary wavenumber is from DFT's curvature along a direction that the optimiser's model gave, so its size is a lower limit. Stiff vibrations are the harmonic ones above 1300 cm⁻¹, of the atoms around the reacting bonds alone. A slab's gap and edges are those of the whole thin slab at its k-points, surface states and underside included, so they aren't the material's own. Where a molecule has no bound empty level, its LUMO is a state of its box. The dipole is the whole cell's, and is positive where its positive end is on top.", "in_order": [{"state": "the surface before the step", "is": "a minimum", "lengths_Å": {"Hf159–N170": 2.06}, "bonded_neighbours_Å": {"Hf159": "N161 2.06, N170 2.06, N151 2.12, N179 2.12, N133 2.62", "N170": "C169 1.44, C171 1.45, Hf159 2.06"}, "bader_charges_e": {"Hf159": 2.48, "N170": -1.23}, "gap_eV": {"r²SCAN+rVV10": 3.32, "HSE06-D3(BJ)": 3.87}, "band_edges_from_the_vacuum_eV": {"r²SCAN+rVV10": {"highest_filled": -4.29, "lowest_empty": -0.98}, "HSE06-D3(BJ)": {"highest_filled": -4.89, "lowest_empty": -1.02}}, "dipole_e_Å": 0.28}, {"state": "the arriving gas", "is": "a molecule of NH₃", "lengths_Å": {"N187–H188": 1.01}, "stiff_vibrations_per_cm": [1669, 1671, 3472, 3592, 3593], "bonded_neighbours_Å": {"N187": "H189 1.01, H188 1.01, H190 1.01", "H188": "N187 1.01"}, "bader_charges_e": {"N187": -1.05, "H188": 0.35}, "homo_lumo_gap_eV": {"r²SCAN+rVV10": 6.23, "HSE06-D3(BJ)": 6.76}}, {"state": "the adsorbed complex", "is": "a minimum off the path, the lowest that was found with the gas whole, which may lie at another site", "energy_eV": -0.74, "lengths_Å": {"N187–H188": 1.02, "N187–Hf159": 2.47, "H190–Hf159": 2.92}, "stiff_vibrations_per_cm": [1657, 1683, 3333, 3393, 3528], "bonded_neighbours_Å": {"Hf159": "N170 2.05, N161 2.07, N151 2.08, N179 2.08, N187 2.47", "N187": "H190 1.02, H188 1.02, H189 1.02, Hf159 2.47", "H188": "N187 1.02", "H190": "N187 1.02"}, "bader_charges_e": {"Hf159": 2.48, "N187": -1.16, "H188": 0.4, "H190": 0.37, "sum over the atoms from the gas": 0.02}, "gap_eV": {"r²SCAN+rVV10": 3.58, "HSE06-D3(BJ)": 4.09}, "dipole_e_Å": 0.5, "other_bonds_since_the_reactants": "N133–Hf159 parted"}, {"state": "the path's start", "is": "a minimum", "energy_eV": -0.53, "lengths_Å": {"H188–N170": 2.92, "Hf159–N187": 2.45, "N187–H188": 1.02, "Hf159–N170": 2.06}, "other_bonds_since_the_reactants": "N133–Hf159 parted"}, {"state": "the saddle", "is": "a saddle", "energy_eV": 0.19, "lengths_Å": {"H188–N170": 1.32, "Hf159–N187": 2.3, "N187–H188": 1.28, "Hf159–N170": 2.27}, "angles_deg": {"N187–H188–N170": 148, "Hf159–N170–H188": 74, "H188–N187–Hf159": 73, "N170–Hf159–N187": 66}, "imaginary_wavenumber_per_cm": 1137, "stiff_vibrations_per_cm": [1505, 1665, 1695, 3484, 3573], "bonded_neighbours_Å": {"Hf159": "N161 2.04, N151 2.06, N179 2.06, N170 2.27, N187 2.30, H188 2.28, C162 2.80", "N170": "H188 1.32, C169 1.45, C171 1.45, Hf159 2.27", "N187": "H189 1.01, H190 1.01, H188 1.28, Hf159 2.30", "H188": "N187 1.28, N170 1.32, Hf159 2.28"}, "bader_charges_e": {"Hf159": 2.49, "N170": -1.23, "N187": -1.3, "H188": 0.48}, "gap_eV": {"r²SCAN+rVV10": 3.64, "HSE06-D3(BJ)": 4.14}, "dipole_e_Å": 0.68, "other_bonds_since_the_reactants": "N133–Hf159 parted"}, {"state": "the path's end", "is": "a minimum", "energy_eV": -0.19, "lengths_Å": {"H188–N170": 1.02, "Hf159–N187": 2.14, "N187–H188": 2.12, "Hf159–N170": 2.41}, "stiff_vibrations_per_cm": [1516, 1552, 3372, 3472, 3553], "bonded_neighbours_Å": {"Hf159": "N179 2.06, N151 2.06, N161 2.08, N187 2.14, N170 2.41, C162 2.80", "N170": "H188 1.02, C171 1.47, C169 1.47, Hf159 2.41", "N187": "H190 1.01, H189 1.02, Hf159 2.14", "H188": "N170 1.02"}, "bader_charges_e": {"Hf159": 2.48, "N170": -1.12, "N187": -1.34, "H188": 0.4}, "gap_eV": {"r²SCAN+rVV10": 3.41, "HSE06-D3(BJ)": 3.85}, "dipole_e_Å": 1.04, "other_bonds_since_the_reactants": "N133–Hf159 parted"}, {"state": "the surface after the step", "is": "a minimum", "lengths_Å": {"Hf159–N187": 2.03}, "stiff_vibrations_per_cm": [1541, 3492, 3584], "bonded_neighbours_Å": {"Hf159": "N187 2.03, N151 2.03, N161 2.03, N179 2.06", "N187": "H189 1.01, H190 1.01, Hf159 2.03"}, "bader_charges_e": {"Hf159": 2.45, "N187": -1.36}, "gap_eV": {"r²SCAN+rVV10": 3.64, "HSE06-D3(BJ)": 4.13}, "band_edges_from_the_vacuum_eV": {"r²SCAN+rVV10": {"highest_filled": -4.31, "lowest_empty": -0.67}, "HSE06-D3(BJ)": {"highest_filled": -4.9, "lowest_empty": -0.77}}, "dipole_e_Å": 0.71, "other_bonds_since_the_reactants": "N133–Hf159 parted"}, {"state": "the leaving gas", "is": "a molecule of C₂H₇N", "lengths_Å": {"H188–N170": 1.01}, "stiff_vibrations_per_cm": [1477, 3516], "bonded_neighbours_Å": {"N170": "H188 1.01, C171 1.45, C169 1.45", "H188": "N170 1.01"}, "bader_charges_e": {"N170": -1.03, "H188": 0.34}, "homo_lumo_gap_eV": {"r²SCAN+rVV10": 5.15, "HSE06-D3(BJ)": 5.61}}]}, "structures": {"about": "Positions in Å of the reacting groups and the atoms that hold them, with the vacuum along +z. The slab is periodic in its plane, so two bonded atoms may be printed a cell apart. The minima and saddles are r²SCAN+rVV10's.", "the path's start": "N151 0.22 5.31 14.51; Hf159 0.35 5.39 16.60; N161 -1.60 4.86 17.02; C162 -2.02 3.55 16.58; C169 -0.06 8.46 17.23; N170 0.18 7.12 17.70; C171 0.24 7.06 19.14; H172 -0.11 8.49 16.14; H173 0.74 9.16 17.55; H174 -1.01 8.88 17.62; H175 0.39 6.03 19.48; H176 1.07 7.67 19.54; H177 -0.68 7.44 19.61; N179 1.23 3.83 17.63; N187 2.64 6.21 16.32; H188 2.63 7.20 16.12; H189 3.06 6.11 17.24; H190 3.29 5.79 15.64", "the saddle": "N151 0.22 5.25 14.50; Hf159 0.42 5.13 16.55; N161 -1.54 4.93 17.07; C162 -1.98 3.70 16.43; C169 -0.24 8.24 17.37; N170 0.40 7.01 17.81; C171 0.38 6.85 19.25; H172 -0.10 8.36 16.29; H173 0.19 9.12 17.87; H174 -1.32 8.25 17.56; H175 0.96 5.97 19.54; H176 0.82 7.72 19.76; H177 -0.63 6.72 19.65; N179 1.23 3.49 17.49; N187 2.46 6.19 16.66; H188 1.63 6.89 17.34; H189 3.19 5.83 17.26; H190 2.90 6.69 15.90", "the path's end": "N151 0.23 5.24 14.50; Hf159 0.56 5.19 16.53; N161 -1.43 4.95 17.07; C162 -1.82 3.71 16.41; C169 -0.28 8.21 17.69; N170 0.39 6.99 18.13; C171 0.11 6.64 19.53; H172 0.08 8.47 16.69; H173 -0.07 9.05 18.36; H174 -1.35 8.07 17.63; H175 0.74 5.79 19.82; H176 0.32 7.48 20.20; H177 -0.93 6.35 19.65; N179 1.42 3.56 17.44; N187 2.44 6.21 16.43; H188 1.39 7.14 18.02; H189 3.16 6.06 17.13; H190 2.74 7.02 15.89"}, "run_times": ["search for the lowest product with the learned potential PET-MAD and D3(BJ), 2 runs (190 to 196 atoms): 630 to 1,055 s each on 16 vCPUs (AMD EPYC, Intel Xeon).", "first guesses at the step's saddles with the learned potential PET-MAD and D3(BJ), 2 runs (190 to 196 atoms): 892 to 1,481 s each on 16 vCPUs (AMD EPYC).", "relaxations with a learned potential, and not DFT, 3 runs (180 to 190 atoms): 48 to 75 s each on one shared H100.", "checks of the proposed structures with the learned potential PET-MAD and D3(BJ), 3 runs (190 to 196 atoms): 86 to 765 s each on 8 vCPUs (AMD EPYC, Intel Xeon).", "r²SCAN+rVV10 relaxation in our DFT code, with the learned potential PET-MAD choosing the steps, 17 runs (159 to 190 atoms): 33 to 237 s each on 16 vCPUs (AMD EPYC, Intel Xeon).", "r²SCAN+rVV10 single point in our DFT code, with a search for lower electronic states, 20 runs (159 to 190 atoms): 46 to 176 s each on 16 vCPUs (AMD EPYC, Intel Xeon).", "r²SCAN+rVV10 relaxation of a molecule in our DFT code, with the learned potential PET-MAD choosing the steps (37 atoms): 147 s on 16 vCPUs (AMD EPYC).", "r²SCAN+rVV10 single point of a molecule in our DFT code, with a search for lower electronic states (37 atoms): 45 s on 16 vCPUs (AMD EPYC).", "search for the step's paths with the learned potential PET-MAD and D3(BJ) (190 atoms): 14,927 s on 16 vCPUs (AMD EPYC).", "searches for saddles and their ends with a learned potential, and not DFT, 3 runs (190 atoms): 32 to 699 s each on one shared H100.", "turning groups about their bonds, with no energies: 4 s on 4 vCPUs (AMD EPYC).", "r²SCAN+rVV10 relaxation of a molecule in our DFT code, with the learned potential PET-MAD choosing the steps, 3 runs (4 to 10 atoms): 14 to 33 s each on 8 vCPUs (AMD EPYC).", "r²SCAN+rVV10 single point of a molecule in our DFT code, with a search for lower electronic states, 3 runs (4 to 10 atoms): 14 to 36 s each on 8 vCPUs (AMD EPYC, Intel Xeon).", "r²SCAN+rVV10 search for saddles and their ends in our DFT code, with the learned potential PET-MAD choosing the steps (190 atoms): 1,606 s on 16 vCPUs (AMD EPYC).", "rev-vdW-DF2 single point in our DFT code, with a search for lower electronic states, 2 runs (180 to 186 atoms): 62 to 80 s each on 16 vCPUs (AMD EPYC, Intel Xeon).", "RPBE single point in our DFT code, with a search for lower electronic states, 2 runs (180 to 186 atoms): 48 to 51 s each on 16 vCPUs (AMD EPYC).", "HSE06-D3(BJ) single point in our DFT code, with a search for lower electronic states (180 atoms): 20 s on one H100.", "ωB97M-V single point in our DFT code, with a search for lower electronic states (180 atoms): 25 s on one H100.", "rev-vdW-DF2 single point of a molecule in our DFT code, with a search for lower electronic states, 2 runs (4 to 10 atoms): 11 to 22 s each on 8 vCPUs (AMD EPYC).", "RPBE single point of a molecule in our DFT code, with a search for lower electronic states, 2 runs (4 to 10 atoms): 7 to 9 s each on 8 vCPUs (AMD EPYC, Intel Xeon).", "HSE06-D3(BJ) single point of a molecule in our DFT code, with a search for lower electronic states, 2 runs (4 to 10 atoms): 15 to 24 s each on 8 vCPUs (AMD EPYC).", "ωB97M-V single point of a molecule in our DFT code, with a search for lower electronic states, 2 runs (4 to 10 atoms): 38 to 66 s each on 8 vCPUs (AMD EPYC).", "HSE06-D3(BJ) single point in our DFT code, with a search for lower electronic states (186 atoms): 19 s on one H200.", "ωB97M-V single point in our DFT code, with a search for lower electronic states (186 atoms): 47 s on one H200.", "rev-vdW-DF2 single points on 4 structures in our DFT code, with a search for lower electronic states (190 atoms): 318 s on 16 vCPUs (AMD EPYC).", "RPBE single points on 4 structures in our DFT code, with a search for lower electronic states (190 atoms): 201 s on 16 vCPUs (AMD EPYC).", "HSE06-D3(BJ) single points on 4 structures in our DFT code, with a search for lower electronic states (190 atoms): 61 s on one H200.", "ωB97M-V single points on 4 structures in our DFT code, with a search for lower electronic states (190 atoms): 116 s on one H200.", "r²SCAN+rVV10 force constants by finite differences in our DFT code, 5 runs (180 to 190 atoms): 640 to 1,155 s each on 16 vCPUs (AMD EPYC, Intel Xeon).", "r²SCAN+rVV10 force constants by finite differences in our DFT code, 2 runs (4 to 10 atoms): 47 to 99 s each on 8 vCPUs (AMD EPYC)."]}